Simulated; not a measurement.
{"film": "amorphous In–Ga–Zn oxide (In:Ga:Zn = 1:3:6)", "defect": "one added H", "series": "Added H atoms in amorphous In–Ga–Zn oxide (In:Ga:Zn = 1:3:6), from site to site", "method": "Plane-wave PAW DFT in our DFT code, at the one k-point (¼, ¼, ¼) and at the film's own fixed lattice. r²SCAN found the structures, with the middle of a smooth cutoff at 330 eV in the searches and then at 540 eV. HSE06, DD-PBE0 and HISS are single points at those structures, at 510 eV. DD-PBE0 has 1/ε∞ = 0.288 of exact exchange, by the film's calculated ε∞, and HISS is a double range-separated hybrid. An even number of electrons was relaxed without spin, and then tested for a lower magnetic state in r²SCAN, but in the hybrids only at saddles with a narrow gap. \"HSE06, relaxed\" is no single point, but has each structure converged again in HSE06. At each charge DFT relaxed starting structures about the site, and for a full shell that stayed there a learned potential proposed more. The lowest form at the site was taken, which needn't be the lowest in the cell. Where hops were searched, it then settled, step by step, into any lower minimum that it reaches with its electrons kept, either over less than 0.2 eV or, if that minimum is no hop away, by a way no higher than its lowest hop. Values are for the settled form unless they say otherwise. H was searched throughout one sphere, of radius 3.5 Å about an O, so its forms lie at different places. At +1 it's a hydroxyl. At −1 it was searched as H⁻ on metal, and separately as a hydroxyl beside two electrons that metals trap within 4.2 Å of the H, and a level takes the lower of those in each method unless it says otherwise. That second search mostly began by drawing two metals together as the O between them made way. It had no learned potential, hops or settling, so how fast its form arises is unknown, and charge 0 wasn't started from it. A hop moves an O or H by over 1.5 Å to another site, or changes what an H is bonded to. It keeps any trapped electrons at every minimum and saddle on its way, and in r²SCAN has a barrier back of at least 0.15 eV. Its barrier is r²SCAN's highest saddle over the start, with no zero-point energy or correction for images. Where it has several, those within 0.1 eV of that one were tested too, and some lower ones, as where its prefactor is large. Its rate adds the waiting time over any of them that lengthens the wait by a quarter or more in some method. An untested one may still be the slowest. A rate is along that one way, and counts no time in any minimum but the start. A hop's end may fall further. A single hop may be undone, so these aren't the activation energies of diffusion. Climbing-image nudged elastic bands (NEBs) ran towards the likeliest neighbouring minima. A saddle was sought at each hump, and any that converged was relaxed down both sides, until saddles, or NEBs with no hump, joined the two ends, or a few rounds had run. The lowest hops found are given, with each sort of end in turn. Rates are from harmonic transition-state theory with quantum modes and no thermal expansion, times Skodje and Truhlar's tunnelling factor for a parabolic barrier. A prefactor is one saddle's rate divided by exp(−barrier/kT), so it includes the zero-point energy, which the barrier leaves out. Every method's rate has r²SCAN's prefactor, in which any other mode within 15 cm⁻¹ of zero counts as 15. The modes are the whole cell's, at the lower cutoff. Structures and charges are r²SCAN's. In, Ga and Zn count as bonded to O within 2.65, 2.35 and 2.5 Å, and to H within 2.45, 2.2 and 2.25. A bond to O is broken or made if it passes that by 0.15 Å on both sides. Coordinates are in Å from the O, the vacant site, the H or the middle of two H.", "film's_making": "The film is modelled by 8 cubic, periodic and stoichiometric cells of 154 atoms, with no surface and no hydrogen of their own. A learned potential cooled each from a melt, at 10 K/ps from 1,900 to 700 K, at no pressure. r²SCAN relaxed the cells to zero pressure, though a cube keeps a shear stress of about 1 GPa, and aged them: it put a vacancy (neutral, and +2) or a proton at each O, or a hydride beside each metal atom, relaxed, undid that and relaxed again, and kept any form that was over 0.04 eV lower with no O–O or metal–metal bond. A wider search can still find lower ones. A sputtered or ALD film isn't made so, and its structure may differ.", "known_errors": "At 34 sites r²SCAN's search was repeated with twice the effort and another seed. Of their 50 lowest barriers, 37 stayed within 0.05 eV. The rest moved by a median of 24%, and three several-fold, mostly as the defect began in another form. At the full cutoff and with opposite finite differences, 12 hops' r²SCAN prefactors moved by 0.08 of a decade (root mean square; 20%), but the harmonic approximation itself wasn't tested. Converged again in cells eight times as large, in r²SCAN at the lower cutoff, 61 barriers moved by 0.10 eV (root mean square; 12% of their mean), and most where the defect rearranges the film widely. Nine more had saddles whose filled level lay over r²SCAN's conduction edge or within 0.3 eV of it, and at least four of those ionised. Even with their electrons kept at the defect, the nine fell by 25% on average (17% in HSE06 at those structures), and two by over 75%. At the same structures, 31 r²SCAN barriers differed in VASP by 0.05 eV (root mean square; 6%). Against the RPA at the same structures, 36 barriers of defects with H were on average 12% lower in r²SCAN, and 7 to 8% in HSE06 and DD-PBE0, while HISS's scattered by 12%. For 24 of bare vacancies, the root mean square difference was 5% in HSE06 and DD-PBE0, 10% in r²SCAN and 14% in HISS. ", "lab_check": "We found no measurement of single hops in a film, or of H⁻'s, so only H⁺'s long-range diffusion was tested. For H⁺ in crystalline In₂O₃, HSE06's diffusivity at 450 °C was 6 times the measured one, within our bar of 30 times, but its activation energy was 44% (0.21 eV) too high, which misses our bar of 25%. In amorphous InGaZnO₄, HSE06's diffusivity (a geometric mean of eight cells) was off from four measured ones by a factor of 12 (from the logarithms' root mean square), within the bar of 30, being about 12 times too low at 100 °C and 19 times too high at 400. Its activation energy was 54% (0.44 eV) over the slope through those four, which misses the bar of 25%, and the other methods' were 46 to 68% over. The search was widened after the first comparison, in which HSE06 had a factor of 14 and 61%. The four are from one study, by way of a later paper's figure, of films rich in H whose ratio we took to be 1:1:1, and don't lie on one line: deuterium's slope up to 200 °C is 0.89 eV, and H's from 300 °C is 1.29. In crystalline ZnO, where we set no bar as measured slopes disagree, HSE06's diffusivity at 300 °C was about 85 times two measured ones, which traps may lower. Models of films' anneals and transistors' drift that were built on like calculations have missed their tests against measurements.", "cell": {"atoms": "In7 Ga21 Zn42 O84", "side_Å": 12.59, "film's_density_g/cm³": 5.44}, "site": "cell 7, site 91, an O that was chosen at random, apart from its cell's others", "charges": [{"charge": "+1", "start": {"hydrogen_is": "a hydroxyl", "hydrogen": [{"nearest_O_Å": 0.971, "next_O_Å": 2.5, "between_those_O_Å": 3.31, "nearest_O's_metals": "Zn at 1.99 Å (4 O), Zn at 2.01 Å (4 O), Zn at 2.04 Å (4 O)", "Bader_charge_e": 0.61}]}, "search": "16 relaxations at neighbouring places, 40 NEBs and 55 saddles", "hops": [{"hop": "the proton moves to another O", "saddles_on_the_way": 1, "H_moves_Å": [1.39], "film's_change": {"furthest_move": "O by 0.18 Å"}, "saddle": {"its_unstable_mode_moves_most": "H", "hydrogen": [{"nearest_O_Å": 1.249, "next_O_Å": 1.27, "between_those_O_Å": 2.5, "nearest_O's_metals": "Zn at 1.96 Å (4 O), Zn at 1.98 Å (4 O), Zn at 1.99 Å (4 O)", "Bader_charge_e": 0.62}], "atoms_within_3.5_Å_of_the_moving_H_xyz": "H 0.00 0.00 0.00; O 0.08 -0.03 -1.25; O 0.15 -0.09 1.25; Ga 0.84 -1.84 1.46; Zn 1.34 -1.52 -1.49; In 2.06 0.99 1.62; Zn 0.47 1.66 -2.22; O 0.75 -2.78 -0.17; Zn -1.09 -0.40 -2.80; O 2.01 2.28 0.07; O 2.70 -1.05 1.48; O 3.02 -0.32 -1.46; O -1.44 -2.72 1.59", "imaginary_wavenumber_cm⁻¹": 1188}, "end": {"hydrogen_is": "a hydroxyl", "hydrogen": [{"nearest_O_Å": 0.981, "next_O_Å": 2.19, "between_those_O_Å": 3.06, "nearest_O's_metals": "Ga at 1.96 Å (4 O), Zn at 2.24 Å (5 O), In at 2.31 Å (5 O)", "Bader_charge_e": 0.62}]}, "end_over_the_start_eV": {"r²SCAN": 0.32, "HSE06": 0.35, "DD-PBE0": 0.37, "HISS": 0.44, "HSE06, relaxed": 0.34}, "barrier_eV": {"r²SCAN": 0.63, "HSE06": 0.67, "DD-PBE0": 0.73, "HISS": 0.88, "HSE06, relaxed": 0.66}, "barrier's_range_across_methods": {"eV": 0.25, "percent_of_their_mean": 35}, "zero-point_change_eV": -0.18, "rates": {"100 °C": {"prefactor_THz": 5500.0, "log10_of_the_rate_per_second": {"r²SCAN": 7.2, "HSE06": 6.6, "DD-PBE0": 5.9, "HISS": 3.8, "HSE06, relaxed": 6.8}, "range_in_decades": 3.4, "H's_rate_over_D's": 5.8}, "250 °C": {"prefactor_THz": 950.0, "log10_of_the_rate_per_second": {"r²SCAN": 8.9, "HSE06": 8.5, "DD-PBE0": 8.0, "HISS": 6.5, "HSE06, relaxed": 8.6}, "range_in_decades": 2.4, "H's_rate_over_D's": 3.5}, "400 °C": {"prefactor_THz": 400.0, "log10_of_the_rate_per_second": {"r²SCAN": 9.9, "HSE06": 9.6, "DD-PBE0": 9.1, "HISS": 8.0, "HSE06, relaxed": 9.6}, "range_in_decades": 1.9, "H's_rate_over_D's": 2.6}}}, {"hop": "the proton moves to another O", "saddles_on_the_way": 1, "H_moves_Å": [1.84], "film's_change": {"furthest_move": "O by 0.49 Å"}, "saddle": {"its_unstable_mode_moves_most": "H", "hydrogen": [{"nearest_O_Å": 1.232, "next_O_Å": 1.25, "between_those_O_Å": 2.46, "nearest_O's_metals": "Zn at 1.97 Å (4 O), Zn at 2.01 Å (4 O), In at 2.10 Å (5 O)", "Bader_charge_e": 0.62}], "atoms_within_3.5_Å_of_the_moving_H_xyz": "H 0.00 0.00 0.00; O 0.73 0.80 0.59; O -0.51 -0.75 -0.87; Zn -0.28 0.86 -2.05; Zn 2.25 0.65 -0.65; Zn 0.51 -2.40 -0.80; Zn 0.01 2.68 0.56; In 1.17 -0.03 2.47; O 2.28 -1.33 -0.79; O -1.13 2.33 -0.98; O -0.66 -1.08 2.56; O 1.56 1.22 -2.34; Zn -1.91 -1.27 -2.14", "imaginary_wavenumber_cm⁻¹": 1070}, "end": {"hydrogen_is": "a hydroxyl", "hydrogen": [{"nearest_O_Å": 0.99, "next_O_Å": 1.97, "between_those_O_Å": 2.89, "nearest_O's_metals": "Zn at 2.02 Å (4 O), Zn at 2.07 Å (4 O), In at 2.15 Å (5 O)", "Bader_charge_e": 0.62}]}, "end_over_the_start_eV": {"r²SCAN": 0.52, "HSE06": 0.55, "DD-PBE0": 0.56, "HISS": 0.62, "HSE06, relaxed": 0.55}, "barrier_eV": {"r²SCAN": 0.74, "HSE06": 0.76, "DD-PBE0": 0.79, "HISS": 0.86, "HSE06, relaxed": 0.76}, "barrier's_range_across_methods": {"eV": 0.12, "percent_of_their_mean": 16}, "zero-point_change_eV": -0.13, "rates": {"100 °C": {"prefactor_THz": 110.0, "log10_of_the_rate_per_second": {"r²SCAN": 4.1, "HSE06": 3.8, "DD-PBE0": 3.4, "HISS": 2.5, "HSE06, relaxed": 3.7}, "range_in_decades": 1.6, "H's_rate_over_D's": 4.8}, "250 °C": {"prefactor_THz": 27.0, "log10_of_the_rate_per_second": {"r²SCAN": 6.3, "HSE06": 6.1, "DD-PBE0": 5.9, "HISS": 5.2, "HSE06, relaxed": 6.1}, "range_in_decades": 1.2, "H's_rate_over_D's": 3.2}, "400 °C": {"prefactor_THz": 13.0, "log10_of_the_rate_per_second": {"r²SCAN": 7.6, "HSE06": 7.4, "DD-PBE0": 7.2, "HISS": 6.7, "HSE06, relaxed": 7.4}, "range_in_decades": 0.9, "H's_rate_over_D's": 2.5}}}, {"hop": "the proton moves to another O", "saddles_on_the_way": 5, "at_the_highest": "a rearrangement on the way", "H_moves_Å": [3.23], "film's_change": {"furthest_move": "O by 1.44 Å", "move_over_0.5_Å": "1 O and 3 Zn", "bonds_broken": "2 Zn–O", "bonds_made": "1 In–O and 4 Zn–O"}, "saddle": {"its_unstable_mode_moves_most": "Zn", "hydrogen": [{"nearest_O_Å": 0.963, "next_O_Å": 2.16, "between_those_O_Å": 2.69, "nearest_O's_metals": "Zn at 1.92 Å (4 O), Zn at 1.98 Å (4 O), Zn at 2.04 Å (4 O)", "Bader_charge_e": 0.57}], "atoms_within_3.5_Å_of_the_moving_H_xyz": "H 0.00 0.00 0.00; O -0.16 -0.93 0.19; Zn -0.44 2.10 0.04; O -1.69 1.02 -0.86; Zn -1.99 -1.39 -0.18; O 1.45 2.00 0.14; Zn 0.88 -1.79 1.63; Zn 0.42 -2.27 -1.24; O 2.28 -0.33 1.74; O 1.99 -2.33 -0.03; Zn -1.64 0.29 -2.66; Ga 3.06 -0.83 0.11; Ga 2.26 1.82 -1.50; O 2.97 0.09 -1.47; Zn 2.29 1.67 1.85", "imaginary_wavenumber_cm⁻¹": 101}, "end": {"hydrogen_is": "a hydroxyl", "hydrogen": [{"nearest_O_Å": 0.965, "next_O_Å": 2.23, "between_those_O_Å": 2.62, "nearest_O's_metals": "Zn at 2.01 Å (4 O), Zn at 2.03 Å (4 O), Ga at 2.03 Å (5 O)", "Bader_charge_e": 0.54}]}, "end_over_the_start_eV": {"r²SCAN": 0.23, "HSE06": 0.33, "DD-PBE0": 0.35, "HISS": 0.45, "HSE06, relaxed": 0.34}, "barrier_eV": {"r²SCAN": 0.78, "HSE06": 0.87, "DD-PBE0": 0.88, "HISS": 0.95, "HSE06, relaxed": 0.88}, "barrier's_range_across_methods": {"eV": 0.17, "percent_of_their_mean": 20}, "zero-point_change_eV": -0.06, "rates": {"100 °C": {"prefactor_THz": 76.0, "log10_of_the_rate_per_second": {"r²SCAN": 3.4, "HSE06": 2.1, "DD-PBE0": 2.0, "HISS": 1.1, "HSE06, relaxed": 2.0}, "range_in_decades": 2.3, "H's_rate_over_D's": 1.1}, "250 °C": {"prefactor_THz": 63.0, "log10_of_the_rate_per_second": {"r²SCAN": 6.3, "HSE06": 5.4, "DD-PBE0": 5.3, "HISS": 4.6, "HSE06, relaxed": 5.4}, "range_in_decades": 1.7, "H's_rate_over_D's": 1.1}, "400 °C": {"prefactor_THz": 58.0, "log10_of_the_rate_per_second": {"r²SCAN": 7.9, "HSE06": 7.2, "DD-PBE0": 7.2, "HISS": 6.7, "HSE06, relaxed": 7.2}, "range_in_decades": 1.3, "H's_rate_over_D's": 1.1}}}]}, {"charge": "−1", "start": {"hydrogen_is": "H on metal", "hydrogen": [{"nearest_O_Å": 2.66, "its_metals": "Zn at 1.68 Å (3 O), Zn at 1.72 Å (4 O)", "Bader_charge_e": -0.42}]}, "search": "22 relaxations at neighbouring places, 23 NEBs and 23 saddles", "ionising": "It can give electrons to the conduction band, as it becomes a hydroxyl. In r²SCAN the lowest such way found has its top 1.64 eV over the start. That is only an upper bound, and has no rate, since the band lies well over its true edge at this k-point.", "hops": [{"hop": "H moves among the metals", "saddles_on_the_way": 1, "at_the_highest": "a rearrangement on the way", "H_moves_Å": [2.25], "film's_change": {"furthest_move": "Zn by 1.95 Å", "move_over_0.5_Å": "5 Zn and 6 O", "bonds_broken": "5 Zn–O", "bonds_made": "2 In–O and 4 Zn–O"}, "saddle": {"its_unstable_mode_moves_most": "Zn", "hydrogen": [{"nearest_O_Å": 2.563, "its_metals": "Zn at 1.68 Å (3 O), Zn at 1.82 Å (3 O)", "Bader_charge_e": -0.44}], "moving_O's_metals": "Ga at 1.80 Å (4 O), Zn at 1.87 Å (4 O), Zn at 2.07 Å (4 O)", "atoms_within_3.5_Å_of_the_moving_O_xyz": "O 0.00 0.00 0.00; Ga 0.90 1.47 0.50; Zn 0.54 -1.74 0.44; Zn -1.93 0.12 -0.73; O -2.17 1.53 0.49; Zn -1.53 0.89 2.11; O -0.22 -2.57 -1.28; O 0.87 2.58 -0.96; O 0.18 1.97 2.17; O 2.65 1.12 1.21; O -1.79 -0.37 -2.60; O 2.36 -2.01 0.87; Ga -0.43 -1.55 -2.80; Zn 1.38 1.40 -2.63; O -0.77 -2.75 1.63; O -3.12 -1.32 -0.16; O 1.06 -0.51 -3.27", "imaginary_wavenumber_cm⁻¹": 68}, "end": {"hydrogen_is": "H on metal", "hydrogen": [{"nearest_O_Å": 2.699, "its_metals": "Zn at 1.53 Å (2 O)", "Bader_charge_e": -0.32}]}, "end_over_the_start_eV": {"r²SCAN": 0.31, "HSE06": 0.35, "DD-PBE0": 0.35, "HISS": 0.27, "HSE06, relaxed": 0.35}, "barrier_eV": {"r²SCAN": 0.66, "HSE06": 0.66, "DD-PBE0": 0.64, "HISS": 0.56, "HSE06, relaxed": 0.66}, "barrier's_range_across_methods": {"eV": 0.1, "percent_of_their_mean": 16}, "zero-point_change_eV": 0.01, "rates": {"100 °C": {"prefactor_THz": 16.0, "log10_of_the_rate_per_second": {"r²SCAN": 4.2, "HSE06": 4.3, "DD-PBE0": 4.5, "HISS": 5.6, "HSE06, relaxed": 4.3}, "range_in_decades": 1.4, "H's_rate_over_D's": 1.1}, "250 °C": {"prefactor_THz": 18.0, "log10_of_the_rate_per_second": {"r²SCAN": 6.9, "HSE06": 6.9, "DD-PBE0": 7.1, "HISS": 7.9, "HSE06, relaxed": 6.9}, "range_in_decades": 1.0, "H's_rate_over_D's": 1.1}, "400 °C": {"prefactor_THz": 19.0, "log10_of_the_rate_per_second": {"r²SCAN": 8.3, "HSE06": 8.4, "DD-PBE0": 8.5, "HISS": 9.1, "HSE06, relaxed": 8.3}, "range_in_decades": 0.8, "H's_rate_over_D's": 1.0}}}, {"hop": "from H on metal to a hydroxyl", "saddles_on_the_way": 1, "H_moves_Å": [2.94], "film's_change": {"furthest_move": "Zn by 0.42 Å"}, "saddle": {"its_unstable_mode_moves_most": "H", "hydrogen": [{"nearest_O_Å": 1.416, "next_O_Å": 2.42, "between_those_O_Å": 2.89, "nearest_O's_metals": "Zn at 1.86 Å (4 O), Zn at 1.88 Å (4 O), Zn at 1.97 Å (3 O)", "its_metals": "Zn at 1.59 Å (3 O), Zn at 1.65 Å (3 O)", "Bader_charge_e": -0.07}], "atoms_within_3.5_Å_of_the_moving_H_xyz": "H 0.00 0.00 0.00; O -0.05 -1.28 -0.59; Zn -0.49 1.50 0.17; Zn 0.25 -0.95 1.33; Zn -1.89 -0.99 -0.86; O -1.61 0.97 -1.51; O 2.25 -0.47 1.01; O 1.36 2.26 -0.45; Zn 2.29 1.58 1.12; Ga 2.96 -0.98 -0.63; Zn 0.42 -2.55 -1.87; O -0.10 -2.43 2.45; O -1.05 3.19 0.91; Ga 2.12 1.86 -2.07", "imaginary_wavenumber_cm⁻¹": 941}, "end": {"hydrogen_is": "a hydroxyl", "hydrogen": [{"nearest_O_Å": 0.968, "next_O_Å": 2.24, "between_those_O_Å": 2.7, "nearest_O's_metals": "Zn at 1.91 Å (4 O), Zn at 1.97 Å (4 O), Zn at 2.18 Å (3 O)", "Bader_charge_e": 0.57}], "trapped_electrons": {"of_the_highest_filled_level": "Zn with 3 O has 24% (and gains 0.54 e), Zn with 3 O has 22% (and gains 0.51 e)", "closest_of_those_metals": "Zn–Zn at 2.39 Å, against 3.46 in the perfect film"}}, "end_over_the_start_eV": {"r²SCAN": 0.7, "HSE06": 0.73, "DD-PBE0": 0.79, "HISS": 0.96, "HSE06, relaxed": 0.72}, "barrier_eV": {"r²SCAN": 2.06, "HSE06": 2.19, "DD-PBE0": 2.25, "HISS": 2.42, "HSE06, relaxed": 2.19}, "barrier's_range_across_methods": {"eV": 0.36, "percent_of_their_mean": 16}, "zero-point_change_eV": -0.06, "rates": {"100 °C": {"prefactor_THz": 380.0, "log10_of_the_rate_per_second": {"HSE06": -15.0, "DD-PBE0": -15.8, "HISS": -18.1, "HSE06, relaxed": -14.9}, "range_in_decades": 3.2, "H's_rate_over_D's": 2.1}, "250 °C": {"prefactor_THz": 230.0, "log10_of_the_rate_per_second": {"HSE06": -6.7, "DD-PBE0": -7.3, "HISS": -8.9, "HSE06, relaxed": -6.7}, "range_in_decades": 2.3, "H's_rate_over_D's": 1.6}, "400 °C": {"prefactor_THz": 190.0, "log10_of_the_rate_per_second": {"HSE06": -2.1, "DD-PBE0": -2.6, "HISS": -3.8, "HSE06, relaxed": -2.1}, "range_in_decades": 1.8, "H's_rate_over_D's": 1.5}}, "notes": ["At the saddle, in r²SCAN, the highest filled level lies over the conduction edge or within 0.3 eV of it, so in a larger cell the band may take its electrons.", "At the end, in r²SCAN, the highest filled level lies over the conduction edge or within 0.3 eV of it, so in a larger cell the band may take its electrons."]}]}], "note_on_the_runs": "A run of rough relaxations has up to four, with the time of all and the steps of the longest.", "run_times": ["rough r²SCAN relaxations of a search, in our DFT code, 10 runs (155 atoms): 146 to 506 s each on 8 vCPUs (AMD EPYC).", "rough r²SCAN bands, with their saddles and descents, in our DFT code, 63 runs (155 atoms): 94 to 1,995 s each on 8 vCPUs (AMD EPYC, Intel Xeon).", "r²SCAN saddle search and single point, in our DFT code, 6 runs (155 atoms): 235 to 994 s each on 8 vCPUs (AMD EPYC).", "single points in HSE06, DD-PBE0, HISS, with the search for lower states, in our DFT code, 10 runs (155 atoms): 34 to 101 s each on one H200.", "HSE06 saddle search and single point, in our DFT code, 5 runs (155 atoms): 25 to 35 s each on one H200.", "r²SCAN relaxation and single point, in our DFT code, 5 runs (155 atoms): 184 to 291 s each on 8 vCPUs (AMD EPYC, Intel Xeon).", "HSE06 relaxation and single point, in our DFT code, 5 runs (155 atoms): 20 to 37 s each on one H200.", "the whole cell's rough r²SCAN force constants, by finite differences, in our DFT code, 7 runs (155 atoms): 134 to 163 s each on one H200.", "the whole cell's rough r²SCAN force constants, by finite differences, in our DFT code (155 atoms): 162 s on one H100.", "single points in r²SCAN, HSE06, DD-PBE0, HISS, with the search for lower states, in our DFT code, 2 runs (155 atoms): 42 to 43 s each on one H100."]}